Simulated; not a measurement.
{"formula": "CePd2Ga2", "space_group": "P4/nmm", "property": "electric field gradients and quadrupole couplings", "method": {"name": "r²SCAN", "program": "our DFT code", "known_error": "In our tests on 74 crystals, none a known magnet or with a U, 83 quadrupole couplings lay typically 10% from the measured ones, but small ones can be far off, and in four salts with nearly degenerate d orbitals Fe's Mössbauer splittings were mostly 1.6 to 3 times too large."}, "notes": ["The gradients are for atoms at rest. Vzz is the tensor's principal value of largest size. A coupling is the size of eQVzz/h, for the isotope's tabulated quadrupole moment Q (Stone, IAEA, INDC(NDS)-0833, 2021). A site's number counts its element's sites in the structure's order.", "Spin–orbit coupling is left out, which can move the gradients at and beside Ce. In our tests it moved some heavy elements' by next to nothing, and Bi's in Bi₂Se₃ by over half.", "The gradients are those of the magnetic state, whose order, uneven filling of the orbitals or slight distortion can give a site a gradient or an asymmetry that the structure's symmetry forbids. Where it makes a site's atoms differ, the largest is given. An NQR line leaves out the hyperfine field of that order, which would split it.", "The remaining notes are on the crystal's structure and ground state.", "r²SCAN leaves the 4f electron of trivalent Ce at the Fermi level, which can make an insulator a metal. A partly filled 4f shell has several states in r²SCAN, and a calculation can end in one that is up to 0.1 eV per atom above the lowest.", "r²SCAN can give a metal moments that are too large, or that the real one lacks, and can choose the wrong order."], "caution": "Some of these results are doubtful; see the notes after them.", "values": {"sites": {"Ce": {"Vzz_1e21_V_per_m2": null}, "Pd1": {"Vzz_1e21_V_per_m2": 5.4, "asymmetry": 0.0, "isotope": "105Pd", "quadrupole_coupling_size_MHz": 86.3, "highest_NQR_line_MHz": 25.9}, "Pd2": {"Vzz_1e21_V_per_m2": -1.25, "asymmetry": 0.0, "isotope": "105Pd", "quadrupole_coupling_size_MHz": 20.0, "highest_NQR_line_MHz": 6.0}, "Ga1": {"Vzz_1e21_V_per_m2": -3.29, "asymmetry": 0.0, "Vzz_axis": "along c", "isotope": "69Ga", "quadrupole_coupling_size_MHz": 13.6, "highest_NQR_line_MHz": 6.8}, "Ga2": {"Vzz_1e21_V_per_m2": -2.42, "asymmetry": 0.0, "Vzz_axis": "along c (towards a neighbouring Pd)", "isotope": "69Ga", "quadrupole_coupling_size_MHz": 10.0, "highest_NQR_line_MHz": 5.01}}}, "structure": {"origin_choice": 2, "cell": {"a": 4.349, "c": 10.18}, "sites": [["Ce", "2c", 0.25, 0.25, 0.2525], ["Pd", "2a", 0.75, 0.25, 0], ["Pd", "2c", 0.25, 0.25, 0.63], ["Ga", "2b", 0.75, 0.25, 0.5], ["Ga", "2c", 0.25, 0.25, 0.8742]], "relaxed_in": "r²SCAN", "starting_structure": "a calculated one from the Materials Project"}, "ground_state": {"method": "r²SCAN", "program": "our DFT code", "energy_above_hull_meV_per_atom": 7, "magnetic_order": "antiferromagnetic", "kind_of_order_is_decided_in_this_method": false}, "notes_on_the_results": {"notes": ["In 10²¹ V/m², Vzz comes out as +3.95 (asymmetry 0.00) at Ce. That isn't given as a value, since the f shell may be partly filled, and this calculation can't be relied on for which of its orbitals are filled.", "By Löwdin's projections, Ga1's p orbital along the axis of Vzz holds 0.81 electrons, and the two across it 0.71 each on average; Ga2's p orbital along the axis of Vzz holds 0.79 electrons, and the two across it 0.76 each on average. These counts move charge from anions to cations, so they compare only between sites with like neighbours, and to about 0.03 electron. In our tests an imbalance of under 0.2 electron followed the gradient poorly.", "The gradient at Pd1 and Pd2 is what is left of large parts that cancel. In our repeats of gradients over 0.3 × 10²¹ V/m² that passed our other checks, our DFT code's and VASP's sizes differed by over a quarter at 3 of 36 sites of Pd and 12 of 55 of Pt.", "At Pd1 and Pd2, a coarser mesh of k-points may change the gradient by up to a quarter, or by 0.04 × 10²¹ V/m² where it is small.", "The remaining notes are on the crystal's structure and ground state.", "The crystal lies 7 meV per atom above another structure of this formula, one from the Materials Project in space group P4/nmm, which starts out like this one and relaxes to a lower minimum.", "The magnetic order is undecided, since the lowest states are too close to rank with confidence."]}, "run_times": {"this_property": ["Our DFT code, r²SCAN single point with electric field gradients, 2 runs (20 atoms, spin-polarised): 68 s (256 k-points) and 1.9 min (484 k-points) on 16 vCPUs (AMD EPYC).", "Our DFT code, r²SCAN single point (20 atoms, 256 k-points, spin-polarised): 77 s on 16 vCPUs (AMD EPYC).", "Together these used 69 vCPU-minutes."]}}